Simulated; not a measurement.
{"material": "amorphous SiO₂/largely crystalline HfO₂ with an oxide layer of 50% Ce and 50% Li", "family": "dipole layers between amorphous silica and largely crystalline hafnia", "design": {"dopant": "Li", "codopant": "Ce", "share": 50}, "added_cations_1e14_per_cm2": {"Ce": 3.63, "Li": 3.63}, "method": "Learned potentials made this structure. NEP89 quenched the two films, and PET-MAD relaxed them, and then, with every mass set to 25 u, melted the middle of the stack at 5000 K, held it at 3200 K for 4.5 ps, cooled it to 1400 K in 9 ps and then to 100 K, and relaxed it. r²SCAN at 500 eV (PAW, Γ point, dipole correction) then relaxed it for up to 12 steps, towards 0.12 eV/Å. Atoms tagged 0 stayed where the potentials put them, and those tagged 2 moved as one body. The undoped stacks' and crystalline oxides' values were calculated beforehand in the DFT code, with the same PAW files. A threshold shift is the vacuum step of a blank, which is the same stack with a layer of HfO₂, less this stack's.", "check_against_measurements": "This method missed its check: for six elements, differences between mean shifts were 0.32 V off, where 0.25 was allowed and predicting no change gives 0.44. That supports a large change's direction, and not its size. The other quantities are unchecked. No measured shift was compared for Ce. No measured shift was compared for Li.", "limits": "There is no silicon channel, gate metal or fixed charge, and the layer was put at the interface by hand. The potentials have no explicit long-range electrostatics. PET-MAD's energies favour large dipoles more than r²SCAN's do, so it probably exaggerates differences between layers. The slab's free faces can set its gap. The melt's height is fixed by an assumed volume for each oxide, which the added thickness mostly repeats.", "note": "This is one small glass. Its step scatters from glass to glass by 0.6 to 1.2 V, depending on the layer, so only the mean of many is a prediction. A state's shares are as the DFT code divides it among the atoms, and another division would give other shares.", "zero_of_the_shifts": "The blank only adds HfO₂ to HfO₂, which should shift nothing, yet its vacuum step lies 0.26 ± 0.05 V from that of the stack with no layer, for an unknown cause. So the zero of these shifts is unsure by about that much, and those from the blank were mostly more negative than the measured ones.", "threshold_shift_of_all_cells_V": {"mean": -0.729, "standard_error": 0.064, "cells": 121, "mean_from_the_stack_with_no_layer": -0.467}, "r2SCAN": {"vacuum_step_hafnia_less_silica_eV": -0.773, "slab_gap_eV": 1.837, "highest_filled_state_shares": {"Si": 0.0, "O": 0.94, "Hf": 0.04, "Li": 0.0, "Ce": 0.02}, "lowest_empty_state_shares": {"Si": 0.0, "O": 0.04, "Hf": 0.0, "Li": 0.0, "Ce": 0.95}, "threshold_shift_V": -0.623, "largest_force_left_eV_per_angstrom": 0.059, "dopants": {"Ce": {"effective_coordination_number": 4.69, "oxygen_bond_angstrom": 2.201, "share_of_its_oxygens_on_Si": 0.43, "share_of_its_oxygens_on_Hf": 0.67}, "Li": {"effective_coordination_number": 3.02, "oxygen_bond_angstrom": 1.976, "share_of_its_oxygens_on_Si": 0.45, "share_of_its_oxygens_on_Hf": 0.55}}, "Si_O_Si_bridges": 42, "oxygens_on_one_Si": 12, "O_O_bonds": 0}, "structure_from_the_learned_potentials": {"cell_angstrom": [10.5, 10.5, 28.0], "elements": "Si O O Si O O O O O O O O O O Si O O O O Si O Si O Si O O O Si O O Si O Si Si O O O O O Si O O Si Si Si Si Si O O O O O O Si Si O O O Si Si Si Si O O O O O O Si Si O O O O Hf O O Hf Hf O O Hf O O O O O Hf Hf O O Hf Hf O O Hf O O O O O Hf O O O Hf Hf Hf O O Hf O O O Hf O O O O O O O O Hf O Hf Hf Hf Hf O O O O O O O O Hf Hf Hf Hf O O O O Li O Ce O Ce O O Li Ce O Ce O O Li O O Li", "tags": "100111110011010010000000101011011001100100010100000110010011110011111001221221222221111112221121211121212221121212221122112211212111221212221111111111111111111111", "positions_angstrom": [[5.569, 5.288, 9.639], [6.033, 1.217, 6.066], [3.886, 8.082, 8.382], [3.212, 4.646, 11.479], [0.205, 1.82, 12.164], [0.019, 7.137, 11.385], [9.964, 0.652, 9.72], [6.957, 4.566, 10.133], [4.447, 2.524, 7.793], [1.002, 2.716, 5.03], [3.159, 3.14, 12.069], [6.145, 2.181, 13.516], [8.086, 0.843, 7.752], [1.664, 7.924, 9.619], [3.244, 1.565, 8.322], [6.092, 9.52, 7.598], [5.35, 2.246, 10.915], [9.304, 9.105, 7.801], [6.905, 5.936, 5.795], [1.547, 9.244, 5.633], [5.449, 5.414, 8.045], [9.769, 4.477, 8.262], [0.288, 3.91, 7.162], [2.596, 6.413, 5.756], [6.727, 0.304, 11.95], [10.462, 9.365, 5.354], [7.927, 9.607, 9.849], [6.982, 0.121, 6.768], [7.955, 6.876, 15.365], [3.77, 5.755, 12.503], [2.14, 1.703, 5.644], [9.44, 4.705, 11.448], [7.585, 8.378, 15.877], [4.805, 9.402, 8.569], [7.857, 9.764, 5.7], [9.053, 3.377, 9.194], [5.761, 6.765, 10.205], [8.753, 5.523, 7.572], [1.642, 5.239, 5.158], [3.795, 1.826, 11.324], [5.622, 3.816, 5.894], [9.032, 7.354, 5.737], [8.516, 5.862, 6.008], [6.521, 1.941, 11.988], [4.952, 2.414, 6.242], [10.385, 0.488, 11.336], [9.152, 8.893, 6.166], [4.192, 6.049, 5.737], [2.104, 0.169, 5.092], [2.278, 7.878, 5.051], [9.487, 4.816, 5.147], [2.947, 1.761, 9.9], [1.025, 9.83, 11.273], [5.515, 5.344, 6.409], [2.284, 7.912, 8.134], [5.172, 9.452, 10.123], [2.138, 6.531, 7.311], [2.01, 1.713, 7.28], [8.902, 10.365, 8.783], [1.235, 8.245, 11.159], [0.203, 5.602, 10.827], [8.316, 3.832, 10.573], [3.814, 0.082, 8.16], [1.738, 9.137, 7.237], [0.012, 5.529, 9.24], [9.186, 10.169, 12.091], [7.294, 8.215, 11.876], [7.934, 2.597, 11.523], [7.783, 9.675, 11.487], [0.465, 4.179, 5.572], [3.65, 2.209, 5.295], [6.372, 8.448, 17.022], [7.284, 10.127, 22.904], [2.036, 3.116, 22.922], [7.485, 8.382, 18.849], [2.037, 10.12, 22.909], [4.48, 6.613, 22.97], [2.245, 6.472, 13.893], [5.909, 3.116, 21.43], [9.724, 3.12, 22.968], [7.284, 3.123, 22.898], [0.664, 10.121, 21.438], [9.725, 6.623, 22.961], [1.693, 5.054, 11.032], [0.931, 6.607, 19.259], [3.369, 6.516, 18.875], [3.586, 6.496, 15.284], [2.273, 1.456, 18.934], [7.462, 4.967, 18.828], [2.036, 6.623, 22.92], [4.48, 3.111, 22.965], [0.666, 3.122, 21.447], [2.129, 4.828, 18.804], [0.9, 3.069, 19.234], [10.049, 4.871, 21.152], [2.303, 8.311, 18.855], [2.072, 8.368, 20.958], [0.877, 10.143, 19.386], [3.546, 4.55, 17.229], [1.027, 2.367, 15.194], [7.321, 8.37, 20.953], [0.159, 3.21, 13.742], [10.047, 8.372, 21.146], [0.741, 4.743, 17.212], [2.075, 4.873, 20.965], [8.579, 8.371, 22.535], [3.328, 1.363, 22.543], [7.666, 1.508, 18.692], [8.606, 6.582, 18.386], [7.322, 4.878, 20.949], [10.305, 2.907, 16.893], [4.479, 10.113, 22.968], [1.254, 4.789, 13.611], [9.725, 10.121, 22.961], [8.575, 1.371, 22.532], [7.319, 1.372, 20.946], [6.21, 6.693, 19.278], [6.272, 4.707, 17.196], [10.048, 1.374, 21.148], [4.792, 1.364, 21.146], [3.738, 8.476, 17.37], [6.161, 1.418, 17.4], [4.798, 4.867, 21.155], [3.328, 8.363, 22.544], [1.026, 1.178, 17.333], [4.848, 3.132, 17.842], [8.576, 4.871, 22.535], [10.189, 10.164, 17.756], [5.91, 10.117, 21.435], [8.673, 3.399, 18.33], [3.642, 1.564, 17.387], [0.653, 7.116, 14.955], [2.072, 1.376, 20.958], [4.796, 8.365, 21.152], [6.266, 3.153, 19.341], [7.286, 6.622, 22.914], [9.019, 1.248, 17.139], [0.666, 6.622, 21.443], [5.915, 6.617, 21.44], [3.331, 4.864, 22.548], [4.744, 10.242, 17.628], [3.481, 3.17, 19.325], [7.322, 9.39, 14.683], [3.864, 0.581, 12.334], [4.925, 8.514, 13.535], [7.721, 4.845, 15.508], [9.34, 3.738, 15.229], [4.692, 7.994, 11.671], [3.366, 10.186, 19.103], [10.295, 6.727, 16.759], [8.649, 10.13, 19.091], [6.104, 9.952, 19.225], [2.427, 1.234, 15.867], [4.637, 6.524, 17.069], [4.173, 10.461, 15.626], [5.386, 0.109, 14.062], [0.941, 8.559, 17.353], [2.315, 7.878, 12.298], [7.322, 7.723, 9.958], [4.184, 4.645, 10.164], [8.842, 8.768, 16.892], [7.955, 7.745, 13.536]]}, "structure_after_r2SCAN": {"cell_angstrom": [10.5, 10.5, 28.0], "elements": "Si O O Si O O O O O O O O O O Si O O O O Si O Si O Si O O O Si O O Si O Si Si O O O O O Si O O Si Si Si Si Si O O O O O O Si Si O O O Si Si Si Si O O O O O O Si Si O O O O Hf O O Hf Hf O O Hf O O O O O Hf Hf O O Hf Hf O O Hf O O O O O Hf O O O Hf Hf Hf O O Hf O O O Hf O O O O O O O O Hf O Hf Hf Hf Hf O O O O O O O O Hf Hf Hf Hf O O O O Li O Ce O Ce O O Li Ce O Ce O O Li O O Li", "tags": "100111110011010010000000101011011001100100010100000110010011110011111001221221222221111112221121211121212221121212221122112211212111221212221111111111111111111111", "positions_angstrom": [[5.534, 5.29, 9.642], [6.033, 1.217, 6.066], [3.886, 8.082, 8.382], [3.172, 4.65, 11.49], [0.134, 1.826, 12.17], [-0.049, 7.14, 11.337], [9.918, 0.656, 9.733], [6.912, 4.55, 10.131], [4.447, 2.524, 7.793], [1.002, 2.716, 5.03], [3.134, 3.142, 12.064], [6.07, 2.193, 13.5], [8.086, 0.843, 7.752], [1.683, 7.925, 9.632], [3.244, 1.565, 8.322], [6.092, 9.52, 7.598], [5.307, 2.233, 10.898], [9.304, 9.105, 7.801], [6.905, 5.936, 5.795], [1.547, 9.244, 5.633], [5.449, 5.414, 8.045], [9.769, 4.477, 8.262], [0.288, 3.91, 7.162], [2.596, 6.413, 5.756], [6.668, 0.303, 11.951], [10.462, 9.365, 5.354], [7.908, 9.58, 9.857], [6.982, 0.121, 6.768], [7.761, 6.875, 15.393], [3.698, 5.758, 12.529], [2.14, 1.703, 5.644], [9.391, 4.7, 11.426], [7.412, 8.381, 15.905], [4.805, 9.402, 8.569], [7.857, 9.764, 5.7], [9.023, 3.378, 9.176], [5.737, 6.756, 10.227], [8.753, 5.523, 7.572], [1.642, 5.239, 5.158], [3.753, 1.828, 11.311], [5.622, 3.816, 5.894], [9.032, 7.354, 5.737], [8.516, 5.862, 6.008], [6.469, 1.935, 11.98], [4.952, 2.414, 6.242], [10.326, 0.488, 11.349], [9.152, 8.893, 6.166], [4.192, 6.049, 5.737], [2.104, 0.169, 5.092], [2.278, 7.878, 5.051], [9.487, 4.816, 5.147], [2.909, 1.764, 9.89], [0.964, 9.826, 11.272], [5.515, 5.344, 6.409], [2.284, 7.912, 8.134], [5.157, 9.458, 10.124], [2.138, 6.531, 7.311], [2.01, 1.713, 7.28], [8.876, 10.35, 8.792], [1.174, 8.243, 11.15], [0.162, 5.595, 10.825], [8.275, 3.817, 10.552], [3.814, 0.082, 8.16], [1.738, 9.137, 7.237], [0.024, 5.513, 9.236], [9.125, 10.173, 12.1], [7.223, 8.219, 11.888], [7.884, 2.588, 11.51], [7.724, 9.671, 11.495], [0.465, 4.179, 5.572], [3.65, 2.209, 5.295], [6.188, 8.459, 17.029], [7.076, 10.137, 22.908], [1.828, 3.126, 22.925], [7.293, 8.393, 18.87], [1.828, 10.131, 22.913], [4.271, 6.623, 22.974], [2.104, 6.456, 13.896], [5.7, 3.126, 21.433], [9.515, 3.13, 22.971], [7.075, 3.133, 22.901], [0.455, 10.131, 21.441], [9.517, 6.633, 22.965], [1.65, 5.062, 11.064], [0.727, 6.617, 19.249], [3.165, 6.535, 18.884], [3.424, 6.515, 15.283], [2.066, 1.465, 18.935], [7.26, 4.975, 18.841], [1.828, 6.633, 22.923], [4.271, 3.121, 22.969], [0.457, 3.132, 21.45], [1.923, 4.842, 18.811], [0.695, 3.077, 19.232], [9.84, 4.881, 21.156], [2.105, 8.33, 18.861], [1.864, 8.379, 20.961], [0.68, 10.156, 19.385], [3.346, 4.576, 17.249], [0.837, 2.36, 15.194], [7.112, 8.38, 20.956], [-0.013, 3.217, 13.755], [9.838, 8.382, 21.15], [0.526, 4.755, 17.223], [1.867, 4.883, 20.968], [8.37, 8.381, 22.538], [3.12, 1.374, 22.546], [7.454, 1.519, 18.699], [8.404, 6.589, 18.391], [7.114, 4.889, 20.952], [10.096, 2.908, 16.896], [4.271, 10.123, 22.972], [1.132, 4.756, 13.629], [9.517, 10.131, 22.964], [8.367, 1.381, 22.535], [7.111, 1.382, 20.95], [6.005, 6.702, 19.274], [6.074, 4.721, 17.198], [9.839, 1.384, 21.151], [4.584, 1.374, 21.15], [3.544, 8.493, 17.387], [5.968, 1.429, 17.403], [4.589, 4.877, 21.158], [3.12, 8.373, 22.547], [0.823, 1.184, 17.329], [4.633, 3.142, 17.846], [8.367, 4.881, 22.538], [9.99, 10.176, 17.767], [5.701, 10.127, 21.439], [8.469, 3.422, 18.325], [3.437, 1.57, 17.38], [0.511, 7.095, 14.953], [1.864, 1.386, 20.962], [4.587, 8.375, 21.156], [6.061, 3.164, 19.34], [7.077, 6.632, 22.917], [8.812, 1.263, 17.158], [0.458, 6.632, 21.446], [5.706, 6.627, 21.444], [3.123, 4.874, 22.552], [4.543, 10.252, 17.64], [3.282, 3.173, 19.329], [7.181, 9.387, 14.697], [3.805, 0.574, 12.309], [4.87, 8.509, 13.49], [7.49, 4.842, 15.526], [9.152, 3.75, 15.231], [4.594, 7.989, 11.64], [3.174, 10.206, 19.118], [10.103, 6.737, 16.765], [8.453, 10.135, 19.104], [5.909, 9.966, 19.222], [2.237, 1.217, 15.859], [4.47, 6.535, 17.104], [4.055, 10.469, 15.614], [5.278, 0.125, 14.06], [0.734, 8.56, 17.36], [2.224, 7.87, 12.313], [7.325, 7.661, 10.043], [4.135, 4.677, 10.168], [8.665, 8.772, 16.901], [7.667, 7.726, 13.584]]}, "run_times": ["melt and quench of 2 cells with the learned potential PET-MAD, 64 runs (162 atoms): 2,129 to 5,358 s each on 4 vCPUs (AMD EPYC, Intel Xeon).", "r²SCAN relaxation, 128 runs (162 atoms): 332 to 5,263 s each on 16 vCPUs (AMD EPYC, Intel Xeon).", "HSE06 single point, 4 runs (162 atoms): 456 to 1,578 s each on 16 vCPUs (AMD EPYC, Intel Xeon)."]}